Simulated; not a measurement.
{"formula": "W2Mo", "space_group": "Fmmm", "property": "relaxed structure and formation energy", "method": {"name": "r²SCAN", "program": "dft", "known_error": "On alloys and other crystals with few anions or none in our tests, it missed measured formation enthalpies by 0.05 eV per atom and volumes by 1.5% on average. Its competing phases and elements may have used one too. Put on one zero, their energies agreed within 0.13 meV per atom in nine of ten, but about one magnetic run in fifty ended in another state."}, "notes": ["A learned potential took the relaxation's first steps, and DFT finished it. No distortion of lower symmetry was looked for, except any that an order of spins or orbitals brings, so the crystal may be unstable against one.", "The values with spin–orbit coupling rest on a further run, with no atom moved. All the others leave it out.", "The hull is built from a list of measured and predicted phases of these elements, in the same method. Most of those were relaxed by a learned potential and then loosely by DFT, which in a few left the potential's cell as it was.", "In our tests the cohesive energies of 22 transition metals missed by 0.4 eV per atom on average, and a compound carries its elements' errors in proportion.", "The states at the Fermi level are averaged over about 0.1 eV.", "The formation energy is relative to bcc W and bcc Mo.", "Our list of phases has no other structure of this formula, so none was compared."], "values": {"formation_energy_eV_per_atom": 0.0, "energy_above_hull_meV_per_atom": 6, "cohesive_energy_eV_per_atom": 7.19, "band_gap_eV": 0.0, "states_at_fermi_level_per_eV_per_atom": 0.42, "unenhanced_sommerfeld_coefficient_mJ_per_K2_per_mol_of_atoms": 0.99, "density_g_per_cm3": 16.22, "volume_Å3_per_atom": 15.82, "magnetic_order": "none", "formation_energy_with_spin_orbit_eV_per_atom": 0.006, "band_gap_with_spin_orbit_eV": 0.0, "states_at_fermi_level_with_spin_orbit_per_eV_per_atom": 0.4, "dimensions_of_bonding": 3, "is_polar": false, "nearest_neighbours_Å": {"W–Mo": 2.74}, "neighbours": {"W": "4 Mo (2 at 2.74 and 2 at 3.16 Å) and 10 W (6 at 2.74, 2 at 3.16 and 2 at 3.17 Å)", "Mo": "8 W (4 at 2.74 and 4 at 3.16 Å) and 6 Mo (4 at 2.74 and 2 at 3.16 Å)"}, "lowest_mixture_of_other_formulas": [{"formula": "WMo", "space_group": "Pm-3m", "share_of_atoms": 0.556, "formation_energy_eV_per_atom": -0.008, "structure_is_from": "OQMD"}, {"formula": "W7Mo", "space_group": "R-3m", "share_of_atoms": 0.444, "formation_energy_eV_per_atom": -0.003, "structure_is_from": "Alexandria"}], "energy_above_that_mixture_meV_per_atom": 6}, "structure": {"cell": {"a": 3.162, "b": 4.474, "c": 13.418}, "sites": [["W", "8i", 0, 0, 0.3335], ["Mo", "4a", 0, 0, 0]], "relaxed_in": "r²SCAN", "before_relaxation": {"source": "a calculated one, made by putting other elements into a structure from the Materials Project or the Crystallography Open Database and relaxing it with the learned potential PET-OMat", "space_group": "Fmmm", "cell": {"a": 3.177, "b": 4.499, "c": 13.477}, "sites": [["W", "8i", 0, 0, 0.3336], ["Mo", "4a", 0, 0, 0]]}}, "notes_on_the_results": {"notes": ["The relaxed crystal is itself among the listed phases, one from Alexandria.", "No lower state came from starting with parallel spins."]}, "run_times": {"relaxation_and_ground_state": ["r²SCAN single point, 4 runs (3 atoms): from 4 s (189 k-points, spin-polarised) to 8 s (648 k-points, spin-polarised, light settings) on 4 vCPUs, summing to 21 s.", "r²SCAN relaxation, 2 runs (3 atoms): 12 s (768 k-points, 5 steps) and 54 s (4,608 k-points, 6 steps) on 4 vCPUs (Intel Xeon).", "r²SCAN single point with band energies (3 atoms, 945 k-points, bands at 711 k-points): 22 s on 4 vCPUs (Intel Xeon Platinum 8259CL).", "r²SCAN single point with density of states (3 atoms, 3,087 k-points): 14 s on 4 vCPUs (Intel Xeon 6975P-C).", "r²SCAN+SOC single point with density of states (3 atoms, 3,087 k-points): 21 s on 16 vCPUs (Intel Xeon).", "Together these used 14 vCPU-minutes."]}}